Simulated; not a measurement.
{"formula": "CaMg30NiO32", "space_group": "P4/mmm", "property": "refractive index and optical absorption", "method": {"name": "r²SCAN+U by independent particles, moved to HSE06's gap, without excitons, local fields, phonons or spin–orbit coupling", "program": "dft", "known_error": "We have no test on magnets, and in our tests on 54 other crystals with direct gaps over 1.2 eV, it missed the refractive index measured below the gap by 3% on average."}, "notes": ["In a magnet one shift for all transitions is crude, and those within an ion's own shell, which colour many such crystals, are missing.", "The onsets share the error of HSE06's gap. In our tests on 44 magnetic insulators of 3d metals, HSE06 missed the measured gap, mostly an edge of absorption, by 0.7 eV on average, and was usually too wide.", "The remaining notes are on the crystal's structure and ground state.", "In our tests on oxides of divalent Mn or Ni, the gap in r²SCAN with a U was mostly too narrow, by up to 1.8 eV.", "r²SCAN+U can choose the wrong magnetic order, or give one to a crystal that really has none."], "caution": "The crystal's structure or ground state is in some doubt; see the notes after the results.", "structure": {"cell": {"a": 8.455, "c": 8.451}, "sites": [["Ca", "1a", 0, 0, 0], ["Mg", "1c", 0.5, 0.5, 0], ["Mg", "1d", 0.5, 0.5, 0.5], ["Mg", "2e", 0, 0.5, 0.5], ["Mg", "2f", 0, 0.5, 0], ["Mg", "4j", 0.2529, 0.2529, 0], ["Mg", "4k", 0.2497, 0.2497, 0.5], ["Mg", "8s", 0.2527, 0, 0.2534], ["Mg", "8t", 0.2502, 0.5, 0.2505], ["Ni", "1b", 0, 0, 0.5], ["O", "2g", 0, 0, 0.2615], ["O", "2h", 0.5, 0.5, 0.2506], ["O", "4i", 0, 0.5, 0.2523], ["O", "4l", 0.2625, 0, 0], ["O", "4m", 0.2534, 0, 0.5], ["O", "4n", 0.2522, 0.5, 0], ["O", "4o", 0.2504, 0.5, 0.5], ["O", "8r", 0.2497, 0.2497, 0.2501]], "relaxed_in": "r²SCAN+U (U = 2.4 eV on Ni)", "starting_structure": "a calculated one from the Materials Project"}, "values": {"refractive_index_at_long_wavelengths": 1.7, "electronic_permittivity": 2.88, "refractive_index_at_589_nm": 1.71, "birefringence_at_long_wavelengths": 0.001, "birefringence_at_589_nm": 0.001, "abbe_number": 66, "onset_of_direct_absorption_at_1_per_μm_eV": 6.19, "onset_above_band_gap_eV": 0.87, "onset_of_direct_absorption_at_10_per_μm_eV": 6.96, "direct_absorption_at_589_nm_per_μm": 0, "efficiency_of_an_ideal_solar_cell_0.5_μm_thick_by_direct_absorption_percent": 0.0}, "ground_state": {"method": "r²SCAN+U", "program": "dft", "energy_above_hull_meV_per_atom": 17, "magnetic_order": "ferromagnetic", "kind_of_order_is_decided_in_this_method": false}, "notes_on_the_results": {"notes": ["Every transition is moved up by 1.14 eV, which makes the least direct gap 5.99 eV, as in HSE06. The band gap in HSE06 is 5.32 eV, and without phonons nothing is absorbed between the two. The calculated cell is nearly 32 copies of a smaller one, whose bands it folds together, so the least direct gap here may be an indirect gap of that smaller cell.", "The transition across r²SCAN+U's least direct gap, at Γ in this cell's folded zone, is weak: its Kane energy 2|p|²/m is 0.12 eV, as a mean over polarisations (0.19 across c and 0.00 along c). That is summed over the 3 transitions within about 0.03 eV of the lowest. The first transition at that point whose mean Kane energy is 1 eV or more lies 0.74 eV higher.", "Some polarisation reaches 1 per μm at 6.17 eV, and at 6.46 eV all of them do, a spread of 0.29 eV. By axis, it is first reached at 6.17 eV across c and 6.46 eV along c.", "Up to 13 eV, the mean ε₂, smoothed by 0.1 eV, has a peak of 3.5 at 10.7 eV.", "The remaining notes are on the crystal's structure and ground state.", "The magnetic order is undecided, since the lowest states are too close to rank with confidence. The spins lie 8.5 Å or more apart and hardly couple, so they would be paramagnetic at all but the lowest temperatures.", "The gap depends on the order: in r²SCAN+U and on the same k-points, another state, with opposed spins and no net moment, has a gap that is 0.18 eV wider."]}, "run_times": {"this_property": ["HSE06 single point with band energies (64 atoms, 8 k-points, bands at 3 k-points, spin-polarised): 73 s on 32 vCPUs (Intel Xeon).", "r²SCAN+U single point with independent-particle optics (64 atoms, 128 k-points, 421 bands, k·p interpolation between the k-points, spin-polarised): 3.8 min on 16 vCPUs (Intel Xeon).", "r²SCAN+U single point with independent-particle optics (64 atoms, 128 k-points, 1 k-point for the optics, 112 empty bands, spin-polarised): 2.5 min on 16 vCPUs (AMD EPYC).", "Together these used 2.3 vCPU-hours."]}}